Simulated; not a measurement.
{"property": "migration barrier of a dopant or an impurity", "host": "LaAlO3", "host_structure": "rhombohedral", "guest": "Ca", "defect": "interstitial Ca", "charge": 2, "unpaired_electrons": 0, "choice_of_charge": "Only this charge was tried. It needn't be the stable one at a given Fermi level.", "definition": "The highest point of the lowest path that was found on which the guest can travel without end in at least one direction, counted from the defect's lowest form (a form is a relaxed local minimum), at a fixed charge and spin. As for diffusion in equilibrium, the path needn't pass through that form, though a guest that starts there has to get out of it first. The guest may take a host atom's site while that atom stays beside it (within 3.3 Å for the lowest form, unless the path has a lower one, and about 4.7 Å on the way, or 0.3 Å more in the larger cell). It leaves out the energy to form the defect, and any trapping at others.", "method": "Plane-wave PAW DFT in our DFT code, on the host's r²SCAN lattice, with the supercell fixed and all atoms free. Forms were relaxed from many starts and joined by climbing-image elastic bands, in r²SCAN at 420 eV, in 80 sites with one mean-value k-point. The search then went on from its low forms and hops in 270 sites with the Γ point. In all it took 66 relaxations and 41 bands in r²SCAN. r²SCAN's barrier is from single points on the deciding structures, at 520 eV with one mean-value k-point. HSE06's adds to each of those the change from r²SCAN to HSE06 in the 80-site cell, where both relaxed the forms and the bands. HSE06 had no search of its own. The barrier has no spin polarisation. Single points at 420 eV, with the searches' k-points, then tested the lowest form and the highest saddle against r²SCAN's triplet and, if that lay under 2.5 eV above, against a start with opposite spins. Warnings about magnetism can come from those. A charged cell has a uniform background, and no correction, which would nearly cancel in a barrier. There is no zero-point, thermal, spin–orbit or added dispersion term.", "known_errors": "Against measured barriers of interstitials, r²SCAN missed 13 in covalent semiconductors, mostly silicon, by 0.11 eV on average (at worst 0.75 too low); 5 of H, Li and He in TiO₂, SnO₂ and In₂O₃ by 0.42 eV on average (at worst 1.15 too low); and 10 loosely measured ones, most in nitrides, by 0.43 eV on average (at worst 1.15 too low). HSE06 did about as well. None was of a halogen or in HfO₂, ZrO₂ or Al₂O₃, and a measured barrier can include trapping or be along a harder direction. The search can miss a lower form or path. A second one, with other random starts and twice the effort, moved 3 of 97 barriers by over 0.1 eV. VASP, on the same structures, came within 0.02 eV of 18 r²SCAN barriers of closed-shell defects in hosts with a gap, on average, and 0.11 at worst.", "migration_barrier_eV": {"r2SCAN": 1.27, "HSE06": 1.22}, "r2SCAN_barrier_is_for_travel": "along [1 2 -1]", "directions": {"about": "These are r²SCAN's as relaxed, and those by extent count from form A. Directions and planes are in the conventional cell, and stand for their equivalents, which together may span more dimensions than one path does. All but the lowest had a lighter search, and so are upper bounds.", "r2SCAN_barriers_by_extent_of_travel_eV": {"along [1 2 -1]": 1.28, "in all three dimensions": 1.32}}, "path": {"about": "Structures and energies here are r²SCAN's as relaxed, before the final single points, and energies count from form A. A letter stands for all of a form's copies by symmetry, and a hop may be taken either way. Up to five of the lowest forms are listed, with those on the path. Other atoms than those named may lie well off their sites.", "forms": {"A": {"r2SCAN_energy_eV": 0.0, "is": "Ca between the sites. Nearest to the guest are 4 O at 2.07 to 2.17 Å, 1 La at 2.44 Å and 1 O at 2.52 Å."}}, "hops": [{"hop": 1, "between": ["A", "A"], "largest_moves": "Ca by 1.9 Å and La by 1.4 Å", "r2SCAN_energies_along_it_eV": [0.0, 0.12, 0.6, 1.28, 0.81, 0.33, 0.09, 0.0], "is_the_highest": true}, {"hop": 2, "between": ["A", "A"], "largest_moves": "Ca by 1.0 Å", "r2SCAN_energies_along_it_eV": [0.0, 0.15, 0.47, 0.15, 0.0]}], "a_sequence_of_hops_that_repeats": [1, 2], "at_the_highest_saddle": "Nearest to the guest are 1 O at 1.91 Å and 4 O at 2.21 to 2.26 Å."}, "r2SCAN_as_relaxed_by_sites_in_the_supercell_eV": {"80": 1.5, "270": 1.28, "80, for the larger cell's form and saddle": 1.5}, "structures": {"about": "The cells are the host's r²SCAN ones. The atoms are those within 4.5 Å of the guest, in Å from it, as r²SCAN relaxed them. The saddle needn't lie beside the lowest form.", "space_group": "R-3c (167)", "conventional_cell_ang": [[5.368, 0.0, 0.0], [-2.684, 4.649, 0.0], [0.0, 0.0, 13.11]], "supercell_ang": [[-8.052, -4.649, 13.11], [-8.052, 4.649, -13.11], [0.0, -9.297, -13.11]], "lowest_form": ["Ca 0.00 0.00 0.00", "O 0.54 1.14 1.64", "O 1.94 0.36 -0.70", "O 0.33 -1.96 -0.81", "O -1.08 -1.18 1.47", "La -1.82 0.80 -1.41", "O 0.08 2.39 -0.79", "Al 1.73 2.05 0.33", "La 1.85 -1.33 1.58", "Al -1.07 0.41 2.55", "O -2.23 1.25 1.16", "Al 1.67 -1.17 -1.93", "O 0.21 -0.15 -2.84", "Al -1.06 -2.70 0.29", "O -2.45 -1.85 -0.83", "O 0.35 -3.40 1.39", "O 0.15 -0.50 3.67", "O 2.95 -2.10 -0.88", "O 3.15 1.44 1.37", "La -1.07 3.50 1.37", "La 1.61 1.96 -2.99", "O -1.31 2.11 -3.20", "O -2.65 2.91 -0.97", "O -2.51 -0.43 -3.16", "O -3.95 0.45 -0.86", "O 1.48 3.61 1.27", "O 2.81 2.89 -0.90", "La -3.74 -1.12 1.37", "La -1.08 -2.66 -3.00", "O -1.03 1.96 3.58", "O 2.98 -0.42 -3.00", "Al -1.10 3.63 -1.96", "O 1.46 -2.60 -3.10", "O -2.55 -0.23 3.47", "Al -3.88 2.04 0.30", "Al -1.09 0.43 -4.23", "O -1.03 -4.22 -0.80", "La 1.64 2.00 3.61", "O -2.36 -3.50 1.37", "La 4.35 0.42 -0.81"], "highest_saddle": ["Ca 0.00 0.00 0.00", "O 0.96 -1.65 0.00", "O -1.94 -1.05 0.02", "O 1.88 1.16 -0.02", "O 0.61 0.22 -2.17", "O -0.50 -0.42 2.17", "La -1.21 2.09 0.00", "Al 2.22 -0.39 -1.22", "Al -0.77 -2.12 1.22", "O 0.44 2.12 2.05", "O -2.06 0.67 -2.05", "La -0.73 -2.00 -2.28", "La 2.09 -0.37 2.28", "Al -3.35 -0.29 -1.08", "Al 1.92 2.76 1.08", "Al -0.72 1.23 -3.24", "Al -0.70 1.23 3.24", "O -0.95 -3.52 0.07", "O 3.52 -0.94 -0.07", "O -0.59 2.89 -2.18", "O -2.21 1.96 2.18", "O 2.27 -1.87 -2.28", "O 0.48 -2.90 2.28", "O 0.59 3.76 -0.01", "O -3.55 1.37 0.01", "O 3.28 0.63 -2.23", "O -2.19 -2.53 2.23", "La 1.98 2.80 -2.20", "La -3.41 -0.32 2.20", "La 2.08 -3.60 0.00", "O 3.19 1.88 2.21", "O -3.22 -1.82 -2.20", "O -0.90 -0.32 -4.33", "O 0.73 0.62 4.33", "O -2.24 3.88 0.00"]}, "warnings_in_any_run_including_those_set_aside": {"cutoff_below_recommended": "The cutoff of 420 eV is below the recommended 500 eV.", "neb_end_point": "The last end point has a residual force of 0.0647 eV/Å, so the barrier from this end point is underestimated."}, "run_times": ["a first look at one charge, with several r²SCAN relaxations side by side, in our DFT code (81 atoms): 145 s on 16 vCPUs (AMD EPYC).", "a stretch of the search, which is many r²SCAN relaxations and elastic bands, in our DFT code, 2 runs (81 to 271 atoms): 3,293 to 3,348 s each on 16 vCPUs (AMD EPYC).", "r²SCAN single point, in our DFT code, 2 runs (81 atoms): 16 to 17 s each on 16 vCPUs (AMD EPYC).", "r²SCAN single point, at the higher cutoff and on the finer mesh, in our DFT code, 4 runs (271 atoms): 79 to 100 s each on 16 vCPUs (AMD EPYC).", "relaxations in r²SCAN and then in HSE06, in our DFT code (81 atoms): 70 s on 16 vCPUs (AMD EPYC).", "elastic bands in r²SCAN and then in HSE06, with their ends' relaxations, in our DFT code, 3 runs (81 atoms): 371 to 412 s each on 16 vCPUs (AMD EPYC).", "HSE06 single point, in our DFT code (81 atoms): 42 s on 16 vCPUs (AMD EPYC).", "r²SCAN single points that test a closed shell against spin-polarised states, in our DFT code, 3 runs (81 to 271 atoms): 44 to 314 s each on 16 vCPUs (AMD EPYC)."]}